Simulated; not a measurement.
{"formula": "Li2NiGe3O8", "space_group": "P4_332", "property": "refractive index and optical absorption", "method": {"name": "r²SCAN+U by independent particles, moved to HSE06's gap, without excitons, local fields, phonons or spin–orbit coupling", "program": "dft", "known_error": "We have no test on magnets, and in our tests on 54 other crystals with direct gaps over 1.2 eV, it missed the refractive index measured below the gap by 3% on average."}, "notes": ["In a magnet one shift for all transitions is crude, and those within an ion's own shell, which colour many such crystals, are missing.", "The onsets share the error of HSE06's gap. In our tests on 44 magnetic insulators of 3d metals, HSE06 missed the measured gap, mostly an edge of absorption, by 0.7 eV on average, and was usually too wide.", "The remaining notes are on the crystal's structure and ground state.", "In our tests on oxides of divalent Mn or Ni, the gap in r²SCAN with a U was mostly too narrow, by up to 1.8 eV.", "r²SCAN+U can choose the wrong magnetic order, or give one to a crystal that really has none."], "caution": "The crystal's structure or ground state is in some doubt; see the notes after the results.", "values": {"refractive_index_at_long_wavelengths": 1.82, "electronic_permittivity": 3.32, "refractive_index_at_589_nm": 1.84, "abbe_number": 54, "onset_of_direct_absorption_at_1_per_μm_eV": 6.05, "onset_above_band_gap_eV": 1.19, "onset_of_direct_absorption_at_10_per_μm_eV": 6.4, "direct_absorption_at_589_nm_per_μm": 0, "efficiency_of_an_ideal_solar_cell_0.5_μm_thick_by_direct_absorption_percent": 0.0}, "structure": {"cell": {"a": 8.189}, "sites": [["Li", "8c", 0.5034, 0.5034, 0.5034], ["Ni", "4a", 0.125, 0.125, 0.125], ["Ge", "12d", 0.125, 0.6222, 0.6278], ["O", "8c", 0.3659, 0.3659, 0.3659], ["O", "24e", 0.1, 0.8731, 0.1063]], "relaxed_in": "r²SCAN+U (U = 2.4 eV on Ni)", "starting_structure": "a measured one from the Crystallography Open Database"}, "ground_state": {"method": "r²SCAN+U", "program": "dft", "energy_above_hull_meV_per_atom": 0, "magnetic_order": "ferromagnetic", "kind_of_order_is_decided_in_this_method": false}, "notes_on_the_results": {"notes": ["Every transition is moved up by 1.11 eV, which makes the least direct gap 4.88 eV, as in HSE06. The band gap in HSE06 is 4.86 eV, and without phonons nothing is absorbed between the two.", "The transition across r²SCAN+U's least direct gap, at Γ, is forbidden or nearly so: its Kane energy 2|p|²/m is under 0.01 eV. The first transition at that point whose mean Kane energy is 1 eV or more lies 1.05 eV higher.", "Direct absorption that is under 1 per μm, but can still matter in a thick piece, begins at the least direct gap of 4.88 eV.", "Up to 12 eV, the mean ε₂, smoothed by 0.1 eV, has a peak of 2.7 at 7.2 eV.", "The remaining notes are on the crystal's structure and ground state.", "The magnetic order is undecided, since the lowest states are too close to rank with confidence.", "The gap depends on the order: in r²SCAN+U and on the same k-points, another state, with opposed spins and no net moment, has a gap that is 0.05 eV wider."]}, "run_times": {"this_property": ["HSE06 single point (56 atoms, 2×2×2 k-mesh, spin-polarised): 33 s on 16 vCPUs (AMD EPYC).", "r²SCAN+U single point with independent-particle optics (56 atoms, 5×5×5 k-mesh, 386 bands, k·p interpolation between the k-points, spin-polarised): 83 s on 16 vCPUs (AMD EPYC).", "r²SCAN+U single point with independent-particle optics (56 atoms, 5×5×5 k-mesh, 1 k-point for the optics, 104 empty bands, spin-polarised): 1.9 min on 16 vCPUs (AMD EPYC).", "Together these used 62 vCPU-minutes."]}}